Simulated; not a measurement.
{"material": "amorphous SiO₂/largely crystalline HfO₂ with an oxide layer of 50% Ge and 50% Mo", "family": "dipole layers between amorphous silica and largely crystalline hafnia", "design": {"dopant": "Mo", "codopant": "Ge", "share": 50}, "added_cations_1e14_per_cm2": {"Ge": 3.63, "Mo": 3.63}, "method": "Learned potentials made this structure. NEP89 quenched the two films, and PET-MAD relaxed them, and then, with every mass set to 25 u, melted the middle of the stack at 5000 K, held it at 3200 K for 4.5 ps, cooled it to 1400 K in 9 ps and then to 100 K, and relaxed it. r²SCAN at 500 eV (PAW, Γ point, dipole correction) then relaxed it for up to 12 steps, towards 0.12 eV/Å. Atoms tagged 0 stayed where the potentials put them, and those tagged 2 moved as one body. The undoped stacks' and crystalline oxides' values were calculated beforehand in the DFT code, with the same PAW files. A threshold shift is the vacuum step of a blank, which is the same stack with a layer of HfO₂, less this stack's.", "check_against_measurements": "This method missed its check: for six elements, differences between mean shifts were 0.32 V off, where 0.25 was allowed and predicting no change gives 0.44. That supports a large change's direction, and not its size. The other quantities are unchecked. No measured shift was compared for Ge. No measured shift was compared for Mo.", "limits": "There is no silicon channel, gate metal or fixed charge, and the layer was put at the interface by hand. The potentials have no explicit long-range electrostatics. PET-MAD's energies favour large dipoles more than r²SCAN's do, so it probably exaggerates differences between layers. The slab's free faces can set its gap. The melt's height is fixed by an assumed volume for each oxide, which the added thickness mostly repeats.", "note": "This is one small glass. Its step scatters from glass to glass by 0.6 to 1.2 V, depending on the layer, so only the mean of many is a prediction. A state's shares are as the DFT code divides it among the atoms, and another division would give other shares.", "zero_of_the_shifts": "The blank only adds HfO₂ to HfO₂, which should shift nothing, yet its vacuum step lies 0.26 ± 0.05 V from that of the stack with no layer, for an unknown cause. So the zero of these shifts is unsure by about that much, and those from the blank were mostly more negative than the measured ones.", "threshold_shift_of_all_cells_V": {"mean": -0.362, "standard_error": 0.067, "cells": 127, "mean_from_the_stack_with_no_layer": -0.097}, "r2SCAN": {"vacuum_step_hafnia_less_silica_eV": -1.657, "slab_gap_eV": 0.591, "highest_filled_state_shares": {"Si": 0.07, "O": 0.93, "Hf": 0.0, "Mo": 0.01, "Ge": 0.0}, "lowest_empty_state_shares": {"Si": 0.0, "O": 0.4, "Hf": 0.02, "Mo": 0.56, "Ge": 0.02}, "threshold_shift_V": -0.195, "largest_force_left_eV_per_angstrom": 0.083, "dopants": {"Ge": {"effective_coordination_number": 4.1, "oxygen_bond_angstrom": 1.769, "share_of_its_oxygens_on_Si": 0.29, "share_of_its_oxygens_on_Hf": 0.47}, "Mo": {"effective_coordination_number": 3.99, "oxygen_bond_angstrom": 1.786, "share_of_its_oxygens_on_Si": 0.06, "share_of_its_oxygens_on_Hf": 0.61}}, "Si_O_Si_bridges": 44, "oxygens_on_one_Si": 8, "O_O_bonds": 0}, "structure_from_the_learned_potentials": {"cell_angstrom": [10.5, 10.5, 30.0], "elements": "Si Si Si O O O O O Si O O O O O O O O O Si O Si O O O Si O O O O O Si O Si O O Si Si O Si Si Si O O O Si O O O Si O O Si O Si Si O O O O O O O O Si O O O Si Si O Si Si Hf O O Hf Hf O Hf O O O O O O Hf O Hf O Hf Hf O O Hf Hf O O O O Hf O O Hf O O O O Hf Hf Hf O Hf O O O O O Hf O O O O O Hf O Hf Hf O Hf O O O Hf O Hf O O O O O Hf O O O O Mo Mo O O O Mo O O Ge O O O O O Ge Ge O O O O O O O Mo O O Ge", "tags": "1010001100100101101101001010101101011000111101100110110100011001010110001221222122211212222212121222111211211122111121211121212211112222212111211111111111111111111111111111", "positions_angstrom": [[6.217, 7.913, 11.301], [5.356, 6.507, 5.917], [5.485, 1.739, 9.23], [4.18, 5.397, 5.756], [1.628, 4.806, 5.684], [1.114, 8.47, 7.851], [4.645, 2.673, 10.271], [3.879, 5.072, 13.248], [8.049, 5.33, 6.129], [6.78, 2.412, 8.582], [6.566, 4.107, 13.086], [6.089, 2.103, 6.065], [2.906, 4.525, 7.98], [2.819, 2.829, 12.337], [0.042, 10.028, 6.052], [8.152, 2.848, 11.297], [5.455, 6.774, 12.129], [6.75, 5.894, 5.324], [2.793, 5.627, 9.263], [5.944, 9.327, 12.053], [1.043, 8.726, 6.259], [5.61, 7.975, 9.795], [2.514, 9.02, 5.7], [9.442, 9.755, 8.385], [0.627, 1.825, 9.558], [4.476, 9.098, 7.603], [3.949, 0.595, 11.604], [7.927, 3.803, 6.637], [1.458, 9.94, 12.659], [8.487, 1.21, 6.834], [9.131, 3.896, 10.565], [2.206, 1.892, 9.912], [0.017, 8.71, 9.009], [9.748, 4.885, 11.671], [3.513, 2.834, 6.043], [3.359, 2.025, 11.056], [7.218, 2.777, 12.669], [0.571, 7.324, 5.598], [4.574, 1.642, 6.416], [4.758, 7.742, 8.437], [2.588, 4.088, 13.334], [0.008, 0.963, 10.812], [6.02, 0.449, 10.045], [6.333, 1.397, 12.531], [0.358, 5.767, 6.037], [10.352, 3.206, 9.75], [0.804, 9.138, 10.324], [5.62, 6.753, 7.5], [9.351, 6.058, 8.563], [1.35, 5.757, 10.107], [8.593, 4.938, 9.456], [4.083, 9.208, 6.022], [3.801, 5.373, 10.542], [0.593, 5.76, 11.591], [9.804, 0.37, 7.256], [9.681, 7.385, 9.389], [4.896, 7.964, 5.298], [0.142, 5.61, 7.658], [4.504, 1.344, 8.021], [8.256, 2.227, 13.995], [1.47, 5.06, 12.714], [0.369, 1.413, 7.961], [4.37, 0.25, 5.598], [4.024, 6.086, 12.003], [9.456, 5.36, 5.302], [2.917, 7.348, 12.059], [3.315, 7.041, 8.603], [0.268, 10.06, 11.542], [5.576, 0.328, 11.602], [8.207, 6.273, 7.449], [3.06, 4.377, 6.357], [7.349, 2.369, 7.046], [6.446, 7.369, 19.102], [9.936, 5.239, 24.646], [6.439, 8.046, 24.701], [8.412, 10.288, 20.56], [1.189, 9.197, 24.27], [9.938, 10.489, 24.647], [8.186, 3.946, 24.275], [4.931, 2.591, 16.105], [1.188, 7.727, 22.88], [1.186, 5.203, 22.688], [2.936, 5.239, 24.642], [4.742, 7.553, 15.752], [3.802, 9.363, 13.853], [2.938, 1.364, 23.172], [9.834, 6.348, 21.031], [8.189, 9.196, 24.275], [6.434, 2.796, 24.702], [6.436, 1.36, 23.177], [1.187, 3.947, 24.27], [8.185, 2.476, 22.888], [6.485, 3.666, 20.781], [2.938, 6.613, 23.172], [8.224, 4.844, 20.63], [4.696, 10.452, 22.689], [6.475, 6.264, 20.98], [2.938, 8.049, 24.697], [4.693, 5.204, 22.69], [4.688, 3.947, 24.272], [8.692, 7.766, 14.288], [3.021, 6.393, 21.064], [1.26, 0.092, 20.527], [8.188, 7.726, 22.886], [9.952, 7.956, 17.147], [3.975, 10.218, 16.556], [8.187, 5.2, 22.692], [3.129, 7.778, 19.526], [1.366, 5.08, 20.48], [8.264, 8.704, 15.966], [4.69, 7.728, 22.884], [9.935, 1.361, 23.174], [7.907, 8.449, 19.996], [10.262, 9.231, 20.149], [1.616, 7.778, 14.578], [5.473, 3.822, 18.542], [8.187, 10.451, 22.692], [6.714, 2.191, 19.3], [6.437, 5.237, 24.649], [5.036, 8.854, 19.501], [7.958, 0.67, 18.916], [10.103, 2.779, 16.187], [1.186, 10.452, 22.688], [9.716, 7.451, 19.354], [9.94, 8.049, 24.698], [4.429, 0.04, 20.496], [4.691, 9.197, 24.272], [1.185, 2.476, 22.881], [1.329, 3.841, 16.621], [0.915, 5.877, 16.334], [6.395, 0.874, 20.949], [9.906, 1.147, 21.092], [6.439, 6.611, 23.176], [4.688, 2.478, 22.882], [9.937, 6.612, 23.173], [6.438, 10.487, 24.651], [2.939, 10.49, 24.64], [1.206, 9.727, 16.325], [2.935, 2.799, 24.696], [2.602, 7.74, 17.335], [4.749, 4.908, 20.542], [2.904, 1.233, 21.062], [9.938, 2.799, 24.699], [3.013, 3.983, 20.266], [7.785, 7.534, 11.446], [4.821, 9.173, 15.346], [8.628, 1.881, 15.717], [0.625, 1.348, 18.985], [2.506, 9.992, 18.852], [1.206, 6.82, 19.288], [4.21, 2.902, 17.574], [8.925, 0.127, 15.935], [8.522, 3.218, 19.245], [9.039, 7.931, 12.58], [6.532, 9.617, 15.148], [7.09, 7.946, 17.296], [8.201, 6.064, 19.002], [7.395, 2.341, 16.807], [3.166, 4.345, 17.328], [2.325, 0.163, 17.248], [2.374, 8.563, 13.155], [2.106, 3.658, 14.797], [9.382, 9.627, 12.256], [2.435, 1.923, 17.14], [2.868, 9.123, 20.983], [4.632, 6.353, 19.079], [10.21, 3.838, 20.938], [4.775, 1.4, 18.835], [1.184, 7.667, 16.351], [0.107, 7.218, 12.174], [0.66, 4.05, 18.626], [10.223, 2.728, 19.523]]}, "structure_after_r2SCAN": {"cell_angstrom": [10.5, 10.5, 30.0], "elements": "Si Si Si O O O O O Si O O O O O O O O O Si O Si O O O Si O O O O O Si O Si O O Si Si O Si Si Si O O O Si O O O Si O O Si O Si Si O O O O O O O O Si O O O Si Si O Si Si Hf O O Hf Hf O Hf O O O O O O Hf O Hf O Hf Hf O O Hf Hf O O O O Hf O O Hf O O O O Hf Hf Hf O Hf O O O O O Hf O O O O O Hf O Hf Hf O Hf O O O Hf O Hf O O O O O Hf O O O O Mo Mo O O O Mo O O Ge O O O O O Ge Ge O O O O O O O Mo O O Ge", "tags": "1010001100100101101101001010101101011000111101100110110100011001010110001221222122211212222212121222111211211122111121211121212211112222212111211111111111111111111111111111", "positions_angstrom": [[6.299, 7.892, 11.248], [5.356, 6.507, 5.917], [5.508, 1.71, 9.216], [4.18, 5.397, 5.756], [1.628, 4.806, 5.684], [1.114, 8.47, 7.851], [4.695, 2.643, 10.266], [4.001, 5.018, 13.143], [8.049, 5.33, 6.129], [6.78, 2.412, 8.582], [6.697, 3.996, 13.237], [6.089, 2.103, 6.065], [2.906, 4.525, 7.98], [2.818, 2.813, 12.224], [0.042, 10.028, 6.052], [8.207, 2.833, 11.285], [5.602, 6.707, 12.07], [6.75, 5.894, 5.324], [2.842, 5.61, 9.246], [6.012, 9.288, 12.025], [1.043, 8.726, 6.259], [5.628, 7.981, 9.776], [2.514, 9.02, 5.7], [9.442, 9.755, 8.385], [0.674, 1.811, 9.548], [4.476, 9.098, 7.603], [4.016, 0.566, 11.584], [7.927, 3.803, 6.637], [1.56, 9.894, 12.632], [8.487, 1.21, 6.834], [9.189, 3.882, 10.57], [2.266, 1.824, 9.846], [0.017, 8.71, 9.009], [9.829, 4.858, 11.677], [3.513, 2.834, 6.043], [3.402, 1.973, 11.002], [7.319, 2.714, 12.688], [0.571, 7.324, 5.598], [4.574, 1.642, 6.416], [4.758, 7.742, 8.437], [2.7, 4.061, 13.241], [0.092, 0.967, 10.835], [6.061, 0.418, 10.013], [6.429, 1.335, 12.509], [0.358, 5.767, 6.037], [10.421, 3.202, 9.76], [0.846, 9.144, 10.293], [5.62, 6.753, 7.5], [9.351, 6.058, 8.563], [1.421, 5.697, 10.095], [8.635, 4.929, 9.473], [4.083, 9.208, 6.022], [3.905, 5.34, 10.47], [0.683, 5.716, 11.571], [9.804, 0.37, 7.256], [9.7, 7.379, 9.388], [4.896, 7.964, 5.298], [0.142, 5.61, 7.658], [4.504, 1.344, 8.021], [8.446, 2.106, 13.921], [1.56, 5.069, 12.725], [0.369, 1.413, 7.961], [4.37, 0.25, 5.598], [4.158, 6.048, 11.92], [9.456, 5.36, 5.302], [3.079, 7.332, 11.952], [3.315, 7.041, 8.603], [0.356, 10.051, 11.535], [5.645, 0.297, 11.576], [8.207, 6.273, 7.449], [3.06, 4.377, 6.357], [7.349, 2.369, 7.046], [6.813, 7.266, 18.895], [10.332, 5.17, 24.408], [6.835, 7.977, 24.464], [8.786, 10.195, 20.333], [1.585, 9.128, 24.032], [10.334, 10.42, 24.409], [8.583, 3.878, 24.037], [5.227, 2.505, 15.823], [1.584, 7.658, 22.642], [1.582, 5.134, 22.45], [3.332, 5.17, 24.404], [5.099, 7.412, 15.454], [3.947, 9.317, 13.764], [3.334, 1.294, 22.934], [10.228, 6.267, 20.802], [8.586, 9.127, 24.037], [6.831, 2.728, 24.464], [6.833, 1.291, 22.939], [1.583, 3.878, 24.032], [8.581, 2.407, 22.65], [6.85, 3.581, 20.517], [3.334, 6.544, 22.934], [8.602, 4.751, 20.403], [5.092, 10.384, 22.451], [6.856, 6.176, 20.757], [3.335, 7.98, 24.459], [5.089, 5.134, 22.452], [5.084, 3.878, 24.034], [8.869, 7.604, 14.156], [3.402, 6.32, 20.825], [1.672, -0.015, 20.289], [8.584, 7.657, 22.648], [10.279, 7.878, 16.974], [4.389, 10.039, 16.426], [8.583, 5.131, 22.454], [3.521, 7.688, 19.289], [1.725, 5.005, 20.27], [8.566, 8.616, 15.788], [5.086, 7.658, 22.646], [10.331, 1.292, 22.937], [8.279, 8.369, 19.769], [10.633, 9.158, 19.958], [1.788, 7.624, 14.419], [5.862, 3.736, 18.256], [8.583, 10.382, 22.454], [7.104, 2.097, 19.016], [6.833, 5.168, 24.411], [5.42, 8.752, 19.3], [8.358, 0.558, 18.686], [10.344, 2.695, 16.083], [1.582, 10.383, 22.45], [10.086, 7.385, 19.148], [10.337, 7.98, 24.46], [4.833, -0.046, 20.263], [5.087, 9.128, 24.035], [1.581, 2.407, 22.643], [1.63, 3.674, 16.532], [1.24, 5.736, 16.244], [6.797, 0.785, 20.702], [10.287, 1.111, 20.835], [6.835, 6.542, 22.938], [5.084, 2.409, 22.645], [10.333, 6.543, 22.936], [6.834, 10.418, 24.413], [3.335, 10.421, 24.403], [1.58, 9.593, 16.132], [3.332, 2.73, 24.458], [3.004, 7.602, 17.107], [5.12, 4.81, 20.31], [3.306, 1.138, 20.826], [10.334, 2.73, 24.461], [3.384, 3.896, 20.112], [7.877, 7.552, 11.335], [5.148, 9.048, 15.114], [8.886, 1.78, 15.619], [1.055, 1.275, 18.785], [2.89, 9.876, 18.629], [1.575, 6.75, 19.054], [4.586, 2.809, 17.33], [9.244, 0.036, 15.786], [8.918, 3.106, 19.069], [9.151, 7.877, 12.463], [6.853, 9.524, 14.913], [7.384, 7.874, 17.087], [8.585, 5.98, 18.782], [7.634, 2.174, 16.74], [3.479, 4.212, 17.17], [2.721, 0.03, 17.012], [2.523, 8.526, 13.066], [2.305, 3.556, 14.696], [9.477, 9.592, 12.243], [2.813, 1.778, 16.903], [3.26, 9.038, 20.757], [5.014, 6.248, 18.841], [10.568, 3.764, 20.801], [5.156, 1.304, 18.59], [1.515, 7.511, 16.22], [0.224, 7.203, 12.068], [1.016, 3.947, 18.522], [10.595, 2.582, 19.438]]}, "run_times": ["melt and quench of 2 cells with the learned potential PET-MAD, 64 runs (172 atoms): 2,213 to 8,244 s each on 4 vCPUs (AMD EPYC, Intel Xeon).", "r²SCAN relaxation, 128 runs (172 atoms): 115 to 1,035 s each on 16 vCPUs (AMD EPYC, Intel Xeon).", "HSE06 single point, 4 runs (172 atoms): 483 to 725 s each on 16 vCPUs (AMD EPYC, Intel Xeon)."]}